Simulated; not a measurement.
{"formula": "TaNbPt14", "space_group": "P4/mmm", "property": "Bader charges", "method": {"name": "r²SCAN, with Bader's analysis of the density", "program": "our DFT code", "known_error": "In our tests on over 100 crystals, our DFT code's and VASP's mean charges of an element differed by 0.01 e in the median, and by about 0.3 e at most, in perchlorates, where our DFT code's match a calculation with all the electrons."}, "notes": ["Sites are numbered by element in the order of the structure's list, and are given only where an element's atoms differ by 0.05 e or more.", "A Bader charge is not an oxidation state: in a salt it's usually smaller, and in an alloy it also counts how the atoms share the space.", "Our own script averages the atoms' charges, and gives any maximum of the density on a bond between two like atoms of a non-metal or metalloid to those atoms.", "Electrons between the atoms, as in an electride, count as an atom's unless the density has a maximum there.", "The values leave out spin–orbit coupling."], "structure": {"cell": {"a": 5.581, "c": 7.949}, "sites": [["Ta", "1a", 0, 0, 0], ["Nb", "1c", 0.5, 0.5, 0], ["Pt", "1b", 0, 0, 0.5], ["Pt", "1d", 0.5, 0.5, 0.5], ["Pt", "2e", 0, 0.5, 0.5], ["Pt", "2f", 0, 0.5, 0], ["Pt", "8r", 0.2498, 0.2498, 0.242]], "relaxed_in": "r²SCAN", "starting_structure": "a calculated one from the Alexandria database"}, "values": {"mean_charges_e": {"Ta": 1.9, "Nb": 1.76, "Pt": -0.26}, "charges_of_unlike_sites_e": {"Pt1": -0.11, "Pt2": -0.12, "Pt3": -0.06, "Pt4": -0.46, "Pt5": -0.3}, "mean_basin_volumes_Å3": {"Ta": 11.3, "Nb": 11.2, "Pt": 16.1}}, "ground_state": {"method": "r²SCAN", "program": "our DFT code", "energy_above_hull_meV_per_atom": 40, "magnetic_order": "none"}, "run_times": {"this_property": ["Our DFT code, r²SCAN single point with Bader charges (16 atoms, 864 k-points): 52 s on 16 vCPUs (Intel Xeon)."]}}